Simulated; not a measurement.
{"formula": "Co3ZnAl2", "space_group": "P4/mmm", "property": "optical response and colour of a metal", "method": {"name": "r²SCAN", "program": "dft", "known_error": "In our tests on 21 metals, its reflectance near 633 nm missed the measured one by 4 percentage points in the median, but by 19 to 28 in copper, TiN and AuAl₂, and in an earlier test by 38 in VN."}, "notes": ["The spectrum is that of independent particles, without local fields or spin–orbit coupling. The free electrons' damping isn't calculated, but taken as 0.1 eV. The transitions between bands are smeared by 0.1 eV, and their lifetimes, which would smooth peaks and dips, are left out.", "A reflectance is a flat surface's at normal incidence, and the colour is that of its mirror reflection in daylight. They and ε are means over polarisations. The film is free-standing and has that mean ε, and the sunlight is AM1.5G. The sphere is far smaller than the wavelength, and a value for a range is a mean over photon energy.", "These are the figures of the magnetic order that is given, and can change much with that order. The plasma energy and colour can be far off if the moments are false.", "The lowest plasmon is taken as the first energy at which ε₁ rises through zero with an ε₂ under 2, or under 5 if that zero is sharp. The strongest peak of energy loss can lie far higher. Over 8 eV ε₁ often grazes zero, so the plasmon can be many eV wide, and another zero could have counted. Its energy hasn't been tested against measurement.", "The remaining notes are on the crystal's structure and ground state.", "r²SCAN puts the magnetic metals Cr, Fe and Co too low in energy beside many of their compounds, so one that has been made can seem unstable, most of all where that element is among its competing phases."], "caution": "The crystal's structure or ground state is in some doubt; see the notes after the results.", "values": {"unscreened_plasma_energy_of_free_electrons_eV": 3.95, "least_unscreened_plasma_energy_over_polarisations_eV": 3.41, "polarisation_of_plasmon_and_onset": "across c", "lowest_plasmon_eV": 18.32, "interband_onset_eV": null, "reflectance_percent": {"450 nm": 49, "550 nm": 49, "633 nm": 52, "650 nm": 53}, "permittivity_at_633_nm": {"ε1": -0.32, "ε2": 17}, "interband_ε2": {"0.5 eV": 38, "0.75 eV": 23, "1 eV": 25, "1.25 eV": 27, "1.5 eV": 20, "2 eV": 17, "3 eV": 9.7, "5 eV": 11}, "plasmonic_quality_−ε1/ε2_at_633_nm": 0.02, "colour_CIELAB": {"L*": 76, "a*": 2, "b*": 0, "C*": 2}, "sunlight_absorbed_by_an_opaque_piece_percent": 46, "daylight_through_a_10_nm_film_percent": 28, "width_of_hyperbolic_range_eV": 0.0, "absorption_of_a_small_sphere_in_water_um2_per_um3": {"400 to 700 nm": 19, "700 to 1350 nm": 6.2}, "mean_interband_ε2_from_800_to_2500_nm": 25}, "structure": {"cell": {"a": 2.825, "c": 8.576}, "sites": [["Co", "1a", 0, 0, 0], ["Co", "2g", 0, 0, 0.3296], ["Zn", "1d", 0.5, 0.5, 0.5], ["Al", "2h", 0.5, 0.5, 0.1674]], "relaxed_in": "r²SCAN", "starting_structure": "a calculated one from the Alexandria database"}, "ground_state": {"method": "r²SCAN", "program": "dft", "energy_above_hull_meV_per_atom": 55, "magnetic_order": "antiferromagnetic"}, "notes_on_the_results": {"notes": ["The free electrons' plasma energy is 3.95 eV (4.2 across c and 3.4 along c). The plasmon is given for light polarised across c, where the crystal conducts best. That polarisation's ε₁ first rises through zero at 0.90 eV, but with an ε₂ of 24 that is too damped to count as a plasmon. The lowest zero that is sharp, or has little loss, is the plasmon at 18.32 eV.", "Up to 8 eV, the mean ε₂ of the transitions between bands has a local peak of 14 at 5.2 eV. For light polarised across c, the ε₂ of the transitions between bands is already over 1 at 0.3 eV, the lowest energy that is looked at, so no onset is given. A clear window, in which it stays under 1 just above the plasmon, is looked for only where the plasmon lies under 5 eV.", "At 633 nm, by axis, ε is −2.1 + 17i across c and 3.3 + 19i along c. Depending on the polarisation, it reflects 53% across c and 50% along c, a contrast of 3 points.", "Between 0.5 and 5 eV, a small sphere of it in water absorbs with its most prominent peak at 3.40 eV, where its cross-section for each volume is 45 μm² per μm³ and ε is −0.69 + 6.0i for the polarisation that absorbs most. The sphere's plasmon needs ε₁ near −3.5 and a small ε₂.", "From 5.52 eV to 6.09 eV, ε₁ is negative for one polarisation and positive for another, and that is the widest of several such stretches. But to count as hyperbolic it has to be larger in size than ε₂ in both, and no such range is 0.05 eV wide. Within that stretch it comes nearest at 5.94 eV, where ε is −0.56 + 8.8i across c and 0.53 + 8.2i along c.", "The remaining notes are on the crystal's structure and ground state.", "DFT often gives a metal weak moments that the real one lacks, so this one's may not be real."]}, "run_times": {"this_property": ["r²SCAN single point with independent-particle optics (12 atoms, 675 k-points, 145 bands, k·p interpolation between the k-points, spin-polarised): 63 s on 16 vCPUs (AMD EPYC)."]}}